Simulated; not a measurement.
{"step": "Ir(MeCp)(chd)* → Ir(MeCp)* + chd*", "covered_by": "H*, 10 in the cell, or 5.5 a nm²", "abbreviations": {"MeCp": "methylcyclopentadienyl, C6H7", "chd": "1,3-cyclohexadiene, C6H8"}, "face": "Ir(211)", "about": "Part of a network of reactions for the thermal atomic layer deposition of Ir on itself. The slab was cut from the crystal at rev-vdW-DF2's lattice (a = 3.859 Å), and is 8.5 Å thick, with its lowest 50% of atoms held. It has (111) terraces three atoms wide, between (100) steps. In rev-vdW-DF2's tests of this slab with Cl, CO and an adatom, a finer k-mesh than the energies' moved an energy of adsorption by up to 0.008 eV (0.4%), a wider cell (where the site was the same) by 0.009 eV (0.5%), and more held layers by 0.02 eV (1.2%), where the percentages are of those energies' mean size.", "method": "Plane-wave PAW DFT in our DFT code. rev-vdW-DF2 made the structures and vibrations, from starts that learned potentials proposed, and r²SCAN+rVV10, optB88-vdW and RPBE are single points on those structures. optB88-vdW is close kin to rev-vdW-DF2, so their agreement shows little. RPBE has no dispersion, so it binds large fragments too weakly, to the slab and to each other. A star marks what is adsorbed. Energies are electronic, with no zero-point energy unless they say so. PET-MAD ran with D3 dispersion. The slab is Ir120, with its lowest 60 atoms held, in a cell of 1.82 nm² by 25 Å, with a dipole correction. Its k-mesh is 2×2 shifted for structures and 2×2 shifted for energies, which are extrapolated from a Gaussian smearing of 0.2 eV. Each energy had a search for lower electronic states. rev-vdW-DF2's also tested for a magnet, and the other methods have spin only where it found one. In a bond or a structure the slab's atoms are marked (s) and the layer's (l), and z is from the slab's highest atom under the layer alone. Atoms count as bonded within 1.22 times the sum of their covalent radii plus 0.1 Å, and hollows of different stacking aren't told apart. Wavenumbers are with the slab held still, so by the reduced mass the stretch of a bond to one of its atoms is too low, by up to about half where that atom is much the lighter. The layer is held still too, so the stretch of a heavy atom's bond to one of its light atoms can be several times too low. The layer's copies are spectators, and whatever the equation names is added to them. Every structure has that same count, which stay whole on the slab but are arranged anew, and its energy is taken against the layer alone, as its own search arranged it, which needn't be the lowest way. What is added can squeeze the spectators into the rest of a small cell, which can cost more than on a wide face at this coverage. Only a metal atom that is added, bare or in a complex, may bond to spectators, and not if one of its ligands is their like. Any other bond to one counts as another species, and so as another step. Whether such a layer would form, or last at a process's temperature, isn't tested here. Each reactant and product is at its lowest found, in a cell of its own with the whole layer. But Ir(MeCp)(chd)* was sought by landing the free molecule, so a lower form may lie behind a barrier. A path may pass through such a form, and the values still count from the given one.", "the_layer_alone_in_rev-vdW-DF2": {"copies_by_their_bonds": {"H to 2 Ir": 10}}, "search": "The learned potential PET-MAD began 32 scans, tried tops in 96 further arrangements of the spectators, and refined the lowest. DFT tried 1 of its lowest paths, and a lower one may exist. Moves between sites, of the spectators too, are taken to be faster than the step.", "known_errors": ["Against 15 barriers of small molecules on Ru, Rh, Ir and NiAl, derived from measurements (three are those of functionals that match molecular beams, one of them RPBE), the mean absolute error was 0.41 eV (46% of the mean size) in rev-vdW-DF2, 0.50 (55%) in r²SCAN+rVV10, 0.35 (39%) in optB88-vdW and 0.16 (18%) in RPBE. On average rev-vdW-DF2 put the 7 from the gas 0.56 eV (77%) too low, the 5 splittings on the surface 0.29 eV (31%) too low and the 3 recombinations 0.28 eV (22%) too high. In rev-vdW-DF2, 29 differences between them of over 0.2 eV (0.87 on average) were 58% off, and 86% had the right sign. So rev-vdW-DF2 missed our pass mark (0.2 eV and 25%, with differences under 50% off and 85% right in sign). RPBE met it. Trends between faces are barely tested. No measured case had a halogen, a precursor or a large ligand, or was on Mo or a silicide.", "In all 26 whole reactions that were checked against tabulated enthalpies (of metal halides, carbonyls and RuO₄), all four methods put the way from the gaseous precursor to the film too far uphill, by a mean 1.6 to 1.9 eV a molecule (47% to 57% of the mean size). Their spread doesn't show this error, and how it's shared among the steps is unknown.", "That check is of clean faces. Among spectators only two values were checked, water's binding among O on Ru and CO's barrier to burning among O on Rh (with 0.44 of a layer, against the measured 0.5), and the mean absolute error was 0.18 eV (20% of the mean size) in rev-vdW-DF2, 0.33 (37%) in r²SCAN+rVV10, 0.18 (21%) in optB88-vdW and 0.27 (30%) in RPBE. These are too few for a pass.", "A lower arrangement may exist. A fragment that is no step's reactant has seldom had such a start.", "Of 161 random states and tops on covered faces, a search twice as long from another seed found one lower by over 0.1 eV for 29 (18%), by 1.12 eV at most, and only a higher one for 25. It found one for 1 of the 2 that had none.", "In 14 random cases with no spin in the narrower cells, VASP's r²SCAN+rVV10 gave the saddles' heights over their two ends within 0.008 eV of this program's on average (1.0% of their mean size), and 0.04 eV at worst."], "outcome": "The top is a saddle that was converged on DFT's forces, with a negative curvature along its mode. DFT relaxations from its two sides gave the structures before and after it. Those could stop at 0.05 eV/Å, so either may be a shelf and no true minimum. The Ir–C distance is already 2.66 Å in the minimum before this saddle, which is past what counts as a bond. DFT also followed that first stretch, and its top lies 0.11 eV lower in rev-vdW-DF2.", "top_above_the_reactants_eV": {"covered": {"rev-vdW-DF2": 0.35, "r²SCAN+rVV10": 0.34, "optB88-vdW": 0.39, "RPBE": 0.44, "range": "0.10 eV, 26% of their mean size (0.05 eV without RPBE)"}, "clean": {"rev-vdW-DF2": 0.53, "r²SCAN+rVV10": 0.49, "optB88-vdW": 0.53, "RPBE": 0.52}}, "top_above_the_free_molecule_eV": {"covered": {"rev-vdW-DF2": -3.21, "r²SCAN+rVV10": -3.86, "optB88-vdW": -3.03, "RPBE": 0.03, "range": "3.89 eV, 154% of their mean size (0.83 eV without RPBE)", "signs": "too near zero to tell"}, "clean": {"rev-vdW-DF2": -4.37, "r²SCAN+rVV10": -5.09, "optB88-vdW": -4.24, "RPBE": -1.43}}, "rise_of_the_top_from_the_clean_face_eV": {"rev-vdW-DF2": 1.16, "r²SCAN+rVV10": 1.24, "optB88-vdW": 1.21, "RPBE": 1.46, "range": "0.30 eV, 24% of their mean size (0.08 eV without RPBE)", "signs": "agree"}, "entrance": "PET-MAD pressed the molecule through the layer onto the slab and lifted it off in several ways, and DFT relaxed only the highest point of the lowest one or two, with the height of its centre held and springs that keep its bonds from stretching far, which can raise it. A point whose layer then moved by over 0.8 Å is passed over, so the easiest way in may be lower. It lay 2.9 Å from the slab, and at -1.09 eV against the free molecule in rev-vdW-DF2. So no clear barrier over the gas was seen, but the potential may hide one further in. The layer moved by up to 0.6 Å in that relaxation, so a point further in may lie higher.", "rates": {"about": "By transition-state theory, at kT/h over the highest in free energy of the top and the two sides, with no tunnelling, diffusion or count of equivalent paths. Where two fragments meet, a constant is per site, and is to be multiplied by both coverages. The adsorbate's atoms vibrate harmonically on a rigid slab, with imaginary modes and those under 50 cm⁻¹ raised to that, which understates the entropy of what is loosely bound. They leave out the layer's own vibrations and the entropy of its arrangements. The products apart have no energy here, so no rise to them is counted.", "°C": [200, 300, 400], "forward": {"rev-vdW-DF2_zero_point_change_to_the_top_eV": -0.04, "rev-vdW-DF2_prefactor_over_the_top_at_300_°C_per_s": "4.8e+12", "log10_rate_constant_per_s": {"rev-vdW-DF2": [9.3, 10.0, 10.4], "r²SCAN+rVV10": [9.5, 10.1, 10.5], "optB88-vdW": [9.0, 9.7, 10.1], "RPBE": [8.5, 9.2, 9.8], "range": [1.0, 0.9, 0.7], "range_without_RPBE": [0.5, 0.4, 0.4]}}, "from_the_gas": {"about": "Of an ideal gas that is trapped at every collision, and then either leaves or takes this step, on 15 sites a nm². It assumes a free way to where the path begins, which may be a ready hole in the layer, so the real chance may be orders of magnitude lower.", "collisions_per_site_and_s_at_10_Pa": [4300.0, 3900.0, 3600.0], "log10_chance_per_collision_if_the_way_in_is_free": {"rev-vdW-DF2": [0.0, 0.0, 0.0], "r²SCAN+rVV10": [0.0, 0.0, 0.0], "optB88-vdW": [0.0, 0.0, 0.0], "RPBE": [-8.0, -7.9, -7.8], "range": [8.0, 7.9, 7.8], "range_without_RPBE": [0.0, 0.0, 0.0]}}}, "in_rev-vdW-DF2": {"apart": {"Ir(MeCp)(chd)*": "Ir to 5 Ir; C to 1 Ir (×6)"}, "along_the_path": {"before": {"eV_against_the_top_on_the_structures_mesh": -0.17, "parting_Ir1–C19_Å": 2.66, "bonded": "Ir to 5 Ir; C to 1 Ir (×7)"}, "top": {"eV_against_the_top_on_the_structures_mesh": 0.0, "parting_Ir1–C19_Å": 2.8, "bonded": "Ir to 5 Ir; C to 1 Ir (×6)"}, "after": {"eV_against_the_top_on_the_structures_mesh": -0.22, "parting_Ir1–C19_Å": 3.1, "bonded": "Ir to 5 Ir; C to 1 Ir (×7)"}}, "at_the_top": {"bonds_to_the_slab_Å": {"Ir1–Ir(s)": [2.58, 2.61, 2.64, 2.65, 2.66], "C9–Ir(s)": [2.26], "C11–Ir(s)": [2.12], "C13–Ir(s)": [2.18], "C17–Ir(s)": [2.15], "C19–Ir(s)": [2.23], "C27–Ir(s)": [2.17]}, "own_bonds_Å": {"Ir1–C6": 2.3, "C2–C6": 1.5, "Ir1–C7": 2.05, "C6–C7": 1.45, "C7–C9": 1.49, "C9–C11": 1.5, "C6–C13": 1.51, "C11–C13": 1.52, "C15–C17": 1.45, "C17–C19": 1.44, "C19–C21": 1.52, "C21–C24": 1.53, "C15–C27": 1.44, "C24–C27": 1.52}, "bader_charge_e": -0.07, "bader_charges_e": {"Ir1": 0.17, "C2": 0.04, "C6": -0.06, "C7": -0.13, "C9": -0.08, "C11": -0.08, "C13": -0.1, "C15": -0.08, "C17": -0.08, "C19": -0.11, "C21": 0.05, "C24": 0.06, "C27": -0.07}, "work_function_eV": {"the_layer_alone": 5.71, "with_it": 4.44}, "wavenumbers_cm-1": "69i 93 99 115 130 134 150 170 194 199 223 232 251 281 290 347 356 380 414 495 496 524 546 595 609 628 709 741 755 808 818 828 831 879 888 892 909 914 934 940 945 960 986 988 999 1012 1021 1051 1098 1116 1134 1168 1169 1199 1202 1225 1244 1279 1291 1322 1351 1351 1357 1376 1384 1416 1425 1431 1433 2886 2899 2910 2929 2965 2976 2980 2984 2987 2996 3002 3009 3016 3017 3053", "to_the_nearest_spectators_Å": ["H3–H(l) 2.13", "H22–H(l) 2.23", "C27–H(l) 2.39"], "structure_Å": "Ir1 0.00 0.00 0.74; C2 -0.48 2.40 2.92; H3 -1.01 3.20 2.38; H4 -1.22 1.67 3.27; H5 0.00 2.86 3.80; C6 0.59 1.79 2.06; C7 1.19 0.50 2.33; H8 0.95 -0.12 3.20; C9 2.55 0.53 1.74; H10 3.27 -0.21 2.11; C11 2.96 1.97 1.71; H12 3.53 2.31 2.60; C13 1.64 2.70 1.49; H14 1.58 3.71 1.92; C15 -3.06 -3.64 1.75; H16 -4.11 -3.97 1.70; C17 -2.80 -2.22 1.95; H18 -3.66 -1.56 2.10; C19 -1.48 -1.78 2.31; H20 -1.47 -0.77 2.75; C21 -0.43 -2.74 2.86; H22 0.42 -2.83 2.16; H23 -0.02 -2.32 3.79; C24 -1.02 -4.12 3.15; H25 -0.22 -4.87 3.25; H26 -1.55 -4.09 4.12; C27 -2.03 -4.58 2.11; H28 -2.40 -5.60 2.29; Ir(s) -0.10 1.33 -1.47; Ir(s) 0.48 -1.39 -1.45; Ir(s) 2.33 0.34 -0.50; Ir(s) -2.39 0.86 -0.01; Ir(s) -1.81 -1.77 0.11; Ir(s) 4.22 2.19 0.03; Ir(s) 1.77 3.08 -0.65; Ir(s) -1.29 -4.57 0.07; H(l) -2.43 2.23 1.12; H(l) 0.44 -4.01 0.26; H(l) -0.37 -5.86 0.95"}}, "notes": ["On the clean face, the Ir–C distance is already 2.60 Å in the minimum before the saddle, which is past what counts as a bond. "], "doubts": ["Some of these results are doubtful; see the notes after them."], "notes_on_the_results": {"doubts": ["Ir(MeCp)(chd)* has a ring that lies on the surface, and holds its Ir by only one carbon, so it's well on the way to splitting.", "Ir(MeCp)(chd)* on the clean face has a ring that lies on the slab, and holds its Ir by only one carbon, so it's well on the way to splitting.", "In rev-vdW-DF2 1 of 4 starts of Ir(MeCp)(chd)* on the clean face didn't stay as they were. The lowest of those became Ir(chd)* + (MeCp)*, 0.50 eV above the given state, which may be short-lived."]}, "run_times": ["a search for a fragment's layers with the learned potential PET-MAD (163 atoms): 3,599 s on 16 vCPUs (AMD EPYC).", "anneals by molecular dynamics, and relaxations with a learned potential, and not DFT (130 atoms): 64 s on one shared H100.", "relaxations with a learned potential, and not DFT (130 atoms): 1 s on one shared H100.", "rev-vdW-DF2 relaxation of a slab in our DFT code, 4 runs (130 atoms): 131 to 173 s each on 16 vCPUs (AMD EPYC).", "rev-vdW-DF2 single point on a slab in our DFT code, with a search for lower electronic states, 4 runs (130 to 158 atoms): 121 to 484 s each on 16 vCPUs (AMD EPYC).", "a search for a fragment's poses with the learned potential PET-MAD (148 atoms): 3,500 s on 16 vCPUs (Intel Xeon).", "a search for a step's saddles with the learned potential PET-MAD, 2 runs (148 to 158 atoms): 4,232 to 8,298 s each on 16 vCPUs (AMD EPYC, Intel Xeon).", "a search for a fragment's poses among spectators with the learned potential PET-MAD (158 atoms): 1,722 s on 16 vCPUs (AMD EPYC).", "rev-vdW-DF2 search for a saddle and its ends in our DFT code, with the learned potential PET-MAD choosing the steps, 2 runs (158 atoms): 2,285 to 5,327 s each on 16 vCPUs (AMD EPYC).", "r²SCAN+rVV10 single point on a slab in our DFT code, with a search for lower electronic states, 2 runs (130 to 158 atoms): 268 to 549 s each on 16 vCPUs (AMD EPYC, Intel Xeon).", "optB88-vdW single point on a slab in our DFT code, with a search for lower electronic states, 2 runs (130 to 158 atoms): 171 to 265 s each on 16 vCPUs (Intel Xeon).", "RPBE single point on a slab in our DFT code, with a search for lower electronic states, 2 runs (130 to 158 atoms): 70 to 91 s each on 16 vCPUs (AMD EPYC, Intel Xeon).", "rev-vdW-DF2 force constants of an adsorbate by finite differences in our DFT code, 5 runs (158 atoms): 1,299 to 2,776 s each on 16 vCPUs (AMD EPYC, Intel Xeon)."]}